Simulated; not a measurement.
{"material": "amorphous Ta₅₄Nb₂₇Ge₁₉ oxide", "family": "optical oxide films and glasses", "design": {"base": "Ta", "second": "Nb", "second_percent": 27, "third": "Ge", "third_percent": 19, "fourth": null, "fourth_percent": 0}, "nominal_atomic_percent": {"Ge": 5.58, "Nb": 7.93, "O": 70.63, "Ta": 15.86}, "method": "One cell of this glass, which learned potentials quenched from the melt and DFT then relaxed. One cell's values scatter about the glass's. Springs kept the hot anions from pairing. So fast a quench leaves more disorder than a real glass has, and the composition may really crystallise or unmix. VASP then calculated the cells in r²SCAN+rVV10 at one k-point, without spin. A cell counts as relaxed if no force is over 0.15 eV/Å. A learned potential proposes how the ions follow a strain or a field, and directions in which it slides are pinned. That can leave one cell's modulus a fifth too high. The moduli are Voigt's averages, an upper bound. Neighbours are counted within 1.32 times the cation's usual distance to its three nearest anions, and their means are over the cations. The mean bond length averages each kind of bond's median. The formation energy is from the elements' crystals and molecules, whose runs had their own cutoff and k-meshes, with no correction. The electrons' responses are plain r²SCAN's. The spectrum is of independent electrons on a finer mesh, with the empty bands raised by HSE06's shift. Tauc's line is fitted where α is 30,000 to 200,000 per cm, and no gap is given where it ends well below the cells' lowest transitions. The index is at 633 nm, from ε∞ in a finite field, with that spectrum's dispersion.", "check_against_measurements": {"summary": "Against measurements on dense films and bulk glasses of oxides and oxynitrides, this method's mean error, and its root-mean-square error in a change, were: density 1% low and 5% (45 cases); Young's modulus 18% low and 21% (29 cases); index 1% high and 3% (34 cases); dielectric constant κ 3% low and 37% (76 cases); Tauc gap 13% low and 23% (31 cases, and 1 with no value). Over amorphous materials of all sorts, they were 1% high and 2% for 50 bond lengths, and 1% high and 13% for 53 coordination numbers. No formation energy or thermal conductivity was compared.", "properties": {"density": {"bar": "met", "least_change_taken_as_resolved": "12%"}, "Young's modulus": {"bar": "missed, with an error in a change of 21% (23% among films), against a bar of 11% and 64% for predicting no change", "least_change_taken_as_resolved": "26%"}, "refractive index": {"bar": "missed, with an error in a change of 4.1% among films, against a bar of 3.5% and 19% for predicting no change", "least_change_taken_as_resolved": "7%"}, "dielectric constant κ": {"bar": "missed, with an error in a change of 37% (45% among films), against a bar of 15% and 90% for predicting no change", "least_change_taken_as_resolved": "57%"}, "Tauc gap": {"bar": "missed, with an error in a change of 23%, against a bar of 9% and 39% for predicting no change", "least_change_taken_as_resolved": "26%"}, "mean bond length": {"bar": "missed, with an error in a change of 2.7% among films, against a bar of 2% and 22% for predicting no change", "least_change_taken_as_resolved": "4%"}, "mean coordination number": {"bar": "missed, with an error in a change of 13% (15% among films), against a bar of 10% and 69% for predicting no change", "least_change_taken_as_resolved": "17%"}}}, "atoms_in_the_cell": {"Ge": 5, "Nb": 8, "O": 70, "Ta": 16}, "density_g_per_cm3": 6.41, "youngs_modulus_gpa": 87.886, "mean_coordination": 5.448, "mean_bond_length_angstrom": 1.926, "formation_energy_ev_per_atom": -2.776, "bulk_modulus_gpa": 50.156, "shear_modulus_gpa": 36.378, "failures": [], "structure_from_the_learned_potential": {"cubic_cell_side_angstrom": 11.12, "positions_angstrom": {"Ge": [[4.081, 1.383, 5.047], [9.833, 2.34, 11.102], [0.997, 8.63, 10.884], [9.293, 5.33, 4.804], [5.395, 10.24, 1.954]], "Nb": [[2.171, 10.996, 2.569], [8.281, 9.815, 6.468], [10.546, 4.346, 8.06], [6.967, 4.719, 8.878], [6.396, 9.31, 9.396], [1.507, 6.194, 4.934], [7.032, 0.719, 0.034], [8.564, 7.265, 0.514]], "O": [[5.505, 7.228, 5.331], [1.139, 9.991, 3.935], [4.062, 3.656, 1.142], [7.375, 3.106, 5.061], [7.058, 3.282, 7.795], [7.895, 7.771, 2.093], [7.242, 5.807, 0.3], [6.469, 3.647, 2.215], [1.052, 9.966, 1.01], [1.934, 9.92, 6.962], [7.825, 8.767, 5.007], [9.315, 9.074, 7.818], [1.041, 2.756, 3.638], [4.357, 0.335, 6.551], [3.15, 0.258, 4.096], [5.759, 1.065, 4.603], [2.407, 1.573, 1.886], [2.848, 7.033, 5.848], [6.103, 0.783, 1.995], [1.465, 6.886, 0.034], [9.917, 2.013, 5.286], [5.661, 4.221, 10.314], [6.791, 9.198, 7.575], [2.501, 0.383, 8.934], [8.646, 11.046, 0.975], [10.544, 6.508, 4.622], [0.424, 5.542, 9.161], [10.009, 5.9, 0.715], [5.818, 9.137, 3.199], [1.324, 7.541, 3.655], [8.814, 5.1, 8.908], [7.465, 10.991, 9.603], [5.337, 7.784, 9.964], [7.957, 0.593, 6.596], [0.047, 0.254, 8.04], [4.208, 8.521, 7.512], [2.292, 2.326, 10.511], [8.427, 1.554, 3.166], [10.822, 0.939, 10.664], [8.11, 2.293, 10.823], [9.815, 9.21, 3.055], [3.658, 10.136, 1.767], [3.375, 6.237, 8.638], [7.815, 6.104, 4.425], [9.396, 4.543, 6.396], [4.879, 10.36, 9.208], [6.184, 9.979, 0.401], [9.688, 4.121, 3.645], [9.634, 2.643, 8.036], [10.164, 10.045, 5.704], [5.302, 1.487, 10.603], [4.058, 2.788, 3.742], [2.908, 2.353, 6.041], [2.749, 8.837, 10.373], [1.059, 4.871, 6.554], [1.487, 4.359, 1.239], [10.291, 8.569, 0.439], [4.0, 4.89, 6.392], [0.453, 8.839, 9.224], [11.032, 0.571, 2.522], [4.118, 6.101, 0.559], [10.143, 2.906, 1.551], [6.087, 5.995, 7.858], [5.764, 6.286, 2.634], [3.771, 3.362, 8.644], [7.911, 8.231, 10.223], [0.4, 8.012, 6.245], [10.708, 3.576, 10.18], [1.061, 2.982, 8.142], [2.365, 4.987, 3.822]], "Ta": [[2.71, 3.802, 7.129], [5.692, 5.099, 1.199], [6.744, 2.217, 3.464], [3.573, 10.347, 7.76], [11.068, 8.717, 4.458], [0.982, 1.391, 9.227], [10.309, 2.344, 3.399], [2.582, 3.379, 2.677], [4.481, 6.773, 6.868], [4.068, 2.857, 10.477], [8.498, 2.393, 6.479], [3.614, 7.169, 10.227], [6.677, 7.541, 3.875], [10.198, 10.257, 1.568], [0.42, 5.221, 11.115], [0.12, 9.488, 7.508]]}}, "structure_relaxed_by_dft": {"cubic_cell_side_angstrom": 10.988, "positions_angstrom": {"Ge": [[4.075, 1.288, 5.122], [9.638, 2.336, 0.002], [0.982, 8.535, 10.688], [9.08, 5.271, 4.747], [5.365, 10.157, 1.942]], "Nb": [[2.157, 10.84, 2.573], [8.091, 9.628, 6.374], [10.47, 4.342, 7.954], [6.945, 4.702, 8.875], [6.342, 9.092, 9.313], [1.462, 6.219, 4.865], [6.92, 0.746, 10.952], [8.53, 7.113, 0.463]], "O": [[5.484, 7.295, 5.275], [1.056, 9.769, 3.813], [4.044, 3.617, 1.19], [7.247, 3.099, 5.07], [7.021, 3.252, 7.802], [7.86, 7.598, 2.048], [7.154, 5.717, 0.178], [6.394, 3.731, 2.234], [1.089, 9.898, 0.896], [1.931, 9.699, 6.968], [7.93, 8.475, 4.902], [9.132, 8.887, 7.673], [1.1, 2.666, 3.677], [4.255, 0.219, 6.631], [3.063, 0.242, 4.143], [5.743, 0.949, 4.643], [2.481, 1.541, 1.872], [2.876, 7.038, 5.705], [5.99, 0.852, 1.954], [1.498, 6.815, 10.972], [9.792, 1.985, 5.256], [5.564, 4.13, 10.208], [6.587, 9.031, 7.428], [2.431, 0.43, 8.941], [8.561, 0.14, 0.92], [10.213, 6.561, 4.53], [0.513, 5.474, 9.063], [9.951, 5.785, 0.713], [5.89, 9.161, 3.237], [1.147, 7.391, 3.483], [8.79, 5.093, 8.888], [7.378, 10.851, 9.433], [5.325, 7.606, 9.961], [7.849, 0.556, 6.575], [0.04, 0.273, 7.906], [4.044, 8.189, 7.802], [2.14, 2.493, 10.388], [8.292, 1.643, 3.137], [10.623, 0.907, 10.551], [7.929, 2.402, 10.624], [9.566, 9.293, 2.926], [3.641, 9.938, 1.773], [3.238, 5.837, 8.385], [7.535, 5.846, 4.281], [9.237, 4.538, 6.355], [4.845, 10.188, 9.273], [6.239, 9.828, 0.443], [9.728, 4.131, 3.636], [9.589, 2.612, 7.972], [10.024, 9.973, 5.623], [5.148, 1.409, 10.476], [4.201, 2.71, 3.737], [2.973, 2.402, 6.021], [2.678, 8.745, 9.984], [1.045, 4.9, 6.46], [1.543, 4.33, 1.366], [10.18, 8.463, 0.457], [4.14, 4.821, 6.179], [0.289, 8.687, 9.082], [10.979, 0.607, 2.466], [3.947, 5.945, 0.32], [10.04, 2.941, 1.535], [6.071, 5.95, 7.813], [5.555, 6.374, 2.482], [3.807, 3.218, 8.506], [7.916, 8.12, 10.031], [0.398, 7.906, 6.1], [10.65, 3.482, 10.047], [1.099, 3.0, 7.974], [2.391, 4.923, 3.882]], "Ta": [[2.767, 3.897, 7.078], [5.562, 5.063, 1.133], [6.568, 2.236, 3.466], [3.483, 10.148, 7.91], [10.713, 8.597, 4.336], [0.887, 1.462, 9.118], [10.21, 2.32, 3.392], [2.631, 3.324, 2.752], [4.488, 6.651, 6.718], [3.975, 2.828, 10.368], [8.371, 2.353, 6.462], [3.528, 7.033, 9.842], [6.613, 7.449, 3.746], [10.104, 10.243, 1.426], [0.514, 5.093, 0.036], [0.084, 9.387, 7.356]]}}, "run_times": ["melt and quench on the learned potential PET-MAD-S 1.6 (with VASP's single points, to correct its pressure), 6 runs (99 to 102 atoms): 5,287 to 7,242 s each on 4 vCPUs (AMD EPYC, Intel Xeon).", "r²SCAN+rVV10 relaxation in VASP, 6 runs (99 to 102 atoms): 1,260 to 2,923 s each on 16 vCPUs (AMD EPYC, Intel Xeon).", "r²SCAN response to a field in VASP, 4 runs (99 to 102 atoms): 1,700 to 4,323 s each on 16 vCPUs (AMD EPYC, Intel Xeon).", "r²SCAN+rVV10 force constants in VASP, 4 runs (99 to 102 atoms): 897 to 1,540 s each on 16 vCPUs (AMD EPYC, Intel Xeon).", "r²SCAN+rVV10 elastic constants in VASP, 6 runs (99 to 102 atoms): 1,774 to 3,411 s each on 16 vCPUs (AMD EPYC, Intel Xeon).", "HSE06 levels in VASP, 4 runs (99 to 102 atoms): 260 to 507 s each on 16 vCPUs (AMD EPYC, Intel Xeon).", "r²SCAN optical spectrum in VASP, 4 runs (99 to 102 atoms): 725 to 919 s each on 16 vCPUs (AMD EPYC, Intel Xeon)."]}